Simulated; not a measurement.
{"formula": "Mn2Pd2PtAu2", "space_group": "C2/m", "property": "relaxed structure and formation energy", "method": {"name": "r²SCAN", "program": "dft", "known_error": "On magnetic metals in our tests, it missed measured formation enthalpies by 0.08 eV per atom and volumes by 2% on average. Its competing phases and elements may have used any of our builds. Put on one zero, their energies agreed within 0.13 meV per atom in nine of ten, but about one magnetic run in fifty ended in another state."}, "notes": ["A learned potential took the relaxation's first steps, and DFT finished it. No distortion of lower symmetry was looked for, except any that an order of spins or orbitals brings, so the crystal may be unstable against one.", "The values with spin–orbit coupling rest on a further run, with no atom moved and the spins started along c. All the others leave it out.", "The hull is built from a list of measured and predicted phases of these elements, in the same method. Most of those were relaxed by a learned potential and then loosely by DFT, which in a few left the potential's cell as it was.", "In our tests the cohesive energies of 22 transition metals missed by 0.4 eV per atom on average, and a compound carries its elements' errors in proportion.", "The states at the Fermi level are averaged over about 0.1 eV.", "Our list of phases has no other structure of this formula, so none was compared.", "r²SCAN can give a metal moments that are too large, or that the real one lacks, and can choose the wrong order."], "caution": "Some of these results are doubtful; see the notes after them.", "structure": {"cell": {"a": 8.658, "b": 4.012, "c": 6.414, "beta": 100.35}, "sites": [["Mn", "4i", 0.29, 0, 0.8567], ["Pd", "4i", 0.421, 0, 0.2675], ["Pt", "2a", 0, 0, 0], ["Au", "4i", 0.1405, 0, 0.4278]], "relaxed_in": "r²SCAN", "before_relaxation": {"source": "a calculated one from the Alexandria database", "space_group": "C2/m", "cell": {"a": 7.597, "b": 4.523, "c": 7.137, "beta": 113.03}, "sites": [["Mn", "4i", 0.2805, 0, 0.8485], ["Pd", "4i", 0.4188, 0, 0.2508], ["Pt", "2a", 0, 0, 0], ["Au", "4i", 0.1422, 0, 0.4234]]}}, "values": {"formation_energy_eV_per_atom": -0.406, "energy_above_hull_meV_per_atom": 55, "cohesive_energy_eV_per_atom": 4.29, "band_gap_eV": 0.0, "states_at_fermi_level_per_eV_per_atom": 0.35, "unenhanced_sommerfeld_coefficient_mJ_per_K2_per_mol_of_atoms": 0.83, "density_g_per_cm3": 13.81, "volume_Å3_per_atom": 15.66, "magnetic_order": "antiferromagnetic", "kind_of_order_is_decided_in_this_method": true, "net_moment_μB_per_formula_unit": 0.0, "formation_energy_with_spin_orbit_eV_per_atom": -0.404, "band_gap_with_spin_orbit_eV": 0.0, "states_at_fermi_level_with_spin_orbit_per_eV_per_atom": 0.36, "dimensions_of_bonding": 3, "is_polar": false, "nearest_neighbours_Å": {"Mn–Pd": 2.67, "Au–Au": 2.75, "Mn–Pt": 2.75}, "neighbours": {"Mn": "4 Pd (1 at 2.67, 2 at 2.73 and 1 at 2.76 Å), 3 Pt (2 at 2.75 and 1 at 2.82 Å), 3 Au (1 at 2.82 and 2 at 2.85 Å) and 2 Mn at 2.89 Å [cuboctahedron]", "Pd": "4 Mn (1 at 2.67, 2 at 2.73 and 1 at 2.76 Å), 5 Au (1 at 2.80, 2 at 2.83 and 2 at 2.92 Å), 2 Pt at 2.80 Å and 1 Pd at 3.05 Å [cuboctahedron]", "Pt": "6 Mn (4 at 2.75 and 2 at 2.82 Å), 2 Au at 2.79 Å and 4 Pd at 2.80 Å [cuboctahedron]", "Au": "3 Au (1 at 2.75 and 2 at 2.80 Å), 1 Pt at 2.79 Å, 5 Pd (1 at 2.80, 2 at 2.83 and 2 at 2.92 Å) and 3 Mn (1 at 2.82 and 2 at 2.85 Å) [cuboctahedron]"}, "lowest_mixture_of_other_formulas": [{"formula": "Mn2Pd3Au3", "space_group": "Cmmm", "share_of_atoms": 0.343, "formation_energy_eV_per_atom": -0.396, "structure_is_from": "our own calculations"}, {"formula": "MnPt", "space_group": "P4/mmm", "share_of_atoms": 0.286, "formation_energy_eV_per_atom": -0.76, "structure_is_from": "the Materials Project"}, {"formula": "MnPd3Au2", "space_group": "Cmmm", "share_of_atoms": 0.257, "formation_energy_eV_per_atom": -0.315, "structure_is_by_analogy": true}, {"formula": "MnPd2Au5", "space_group": "Pbam", "share_of_atoms": 0.114, "formation_energy_eV_per_atom": -0.232, "structure_is_from": "OQMD"}], "energy_above_that_mixture_meV_per_atom": 55}, "notes_on_the_results": {"notes": ["The crystal's relaxation moved far from the starting structure.", "The formation energy is relative to antiferromagnetic δ-Mn (lower in r²SCAN than its usual form), fcc Pd (ferromagnetic in r²SCAN, unlike the real metal; the moments lower that metal by about 10 meV per Pd atom), fcc Pt and fcc Au."]}, "run_times": {"relaxation_and_ground_state": ["The learned potential PET-OMat, first guess at the structure, which DFT may not use (7 atoms): 7 s on 4 vCPUs (AMD EPYC).", "r²SCAN single point (7 atoms, 84 k-points, spin-polarised): 13 s on 4 vCPUs (Intel Xeon).", "r²SCAN single point, 26 runs (spin-polarised): from 6 s (7 atoms, 400 k-points, light settings) to 36 s (14 atoms, 240 k-points, light settings) on 16 vCPUs, summing to 6.9 min.", "r²SCAN relaxation, 4 runs (spin-polarised): from 20 s (7 atoms, 400 k-points, 4 steps) to 44 s (7 atoms, 360 k-points, 13 steps) on 16 vCPUs, summing to 1.9 min.", "r²SCAN single point with band energies (14 atoms, 392 k-points, bands at 276 k-points, spin-polarised): 44 s on 16 vCPUs (AMD EPYC).", "r²SCAN single point with density of states (14 atoms, 80 k-points, 640-point k-mesh for the density of states, spin-polarised): 31 s on 16 vCPUs (Intel Xeon).", "r²SCAN+SOC single point with density of states (14 atoms, 80 k-points, 640-point k-mesh for the density of states): 81 s on 16 vCPUs (AMD EPYC).", "Together these used 3.1 vCPU-hours."]}}